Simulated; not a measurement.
{"formula": "NH4ScAs2O7", "space_group": "P2_1/c", "property": "point defect", "of": {"defect": "H vacancy", "site": ["H", "4e", 0.2967, 0.1964, 0.1214]}, "method": {"name": "HSE06 supercell at one k-point, with the atoms held where r²SCAN left them after a search in PBEsol, and corrected for its size", "program": "VASP 6.6.1, with our DFT code for the band gap and the permittivities, and pydefect 0.10.1 for the correction"}, "notes": ["The remaining notes are on the crystal's structure and ground state.", "The gap in r²SCAN is typically 20 to 30% too narrow, by our tests."], "caution": "Some of these results are doubtful; see the notes after them.", "structure": {"cell": {"a": 7.826, "b": 10.795, "c": 8.851, "beta": 107.8}, "sites": [["N", "4e", 0.1793, 0.1552, 0.0542], ["H", "4e", 0.1075, 0.1221, 0.1264], ["H", "4e", 0.0989, 0.2122, -0.0314], ["H", "4e", 0.2113, 0.08, -0.0023], ["H", "4e", 0.2967, 0.1964, 0.1214], ["Sc", "4e", 0.238, 0.6055, 0.2591], ["As", "4e", 0.1321, 0.5937, 0.8298], ["As", "4e", 0.4411, 0.6332, 0.6915], ["O", "4e", 0.0054, 0.5153, 0.2749], ["O", "4e", 0.0822, 0.7315, 0.741], ["O", "4e", 0.1467, 0.5964, 0.019], ["O", "4e", 0.306, 0.6121, 0.5075], ["O", "4e", 0.3435, 0.5493, 0.8156], ["O", "4e", 0.3582, 0.0691, 0.776], ["O", "4e", 0.4591, 0.7199, 0.2565]], "relaxed_in": "r²SCAN", "starting_structure": "a measured one from the Crystallography Open Database"}, "values": {"stable_charges": null, "transition_levels": null}, "ground_state": {"method": "r²SCAN", "program": "our DFT code", "energy_above_hull_meV_per_atom": 20, "magnetic_order": "none"}, "notes_on_the_results": {"notes": ["The perfect crystal gains by a distortion that a defect or a carrier set off in another calculation, so it is probably unstable at 0 K, and these numbers are for the undistorted form.", "Charges from +1 to −1 were calculated, in a supercell of 120 atoms whose images lie 9.9 Å apart. There, at one mean-value k-point, away from Γ, VASP relaxed eight defect structures with PBEsol, and then, with r²SCAN, the best at each charge that the defect held. A relaxation stops, often at its first step in the second functional, once it is predicted to gain under 4 meV more in the first or 8 meV in the second, and that gain is counted. One that runs out of steps may have up to 50 meV left. The size correction (after Kumagai and Oba) uses a static permittivity of 7.8 to 8.7 by axis. Of three sites it is on the one that is lowest at a charge of −1, by 0.03 and 0.13 eV in PBEsol. Its other charges were started only there, and on another site its levels may differ. Of the four sites that H has, only three were calculated.", "VASP then ran HSE06 on three of the defect's structures and on the perfect cell, with the atoms held. Those are the states that were stable in r²SCAN or might become so, and the hybrid hasn't tested any other charge. The valence-band top is the perfect cell's highest level, moved by r²SCAN's step from its k-point to the true top, and the gap of 5.9 eV is HSE06's by our DFT code.", "Its levels in HSE06 aren't settled, since not every run finished soundly.", "Counting from the valence-band top, the study from r²SCAN's energies, in the same gap, has (0/−1) at 2.59 eV.", "These further numbers aren't settled. By HSE06's own states, at 0 and −1, (0/−1) lies 2.48 eV above the valence-band top.", "The remaining notes are on the crystal's structure and ground state.", "Learned potentials relaxed some other structures of this formula and put them higher, and DFT didn't calculate them, so one may still be lower."], "on_the_method": {"known_error": "This sort of defect wasn't checked systematically, but donors' levels deeper than 0.1 eV were 0.3 eV from measured ones on average, and anion vacancies' 0.5 eV."}}, "run_times": {"this_property": ["Our DFT code, r²SCAN single point, 2 runs (60 atoms): 6 s (16 k-points) and 25 s (60 k-points) on 16 vCPUs.", "Our DFT code, HSE06 single point (60 atoms, 8 k-points): 3.4 min on 32 vCPUs (Intel Xeon).", "Our DFT code, r²SCAN single point with band energies (60 atoms, 36 k-points, bands at 4 k-points): 23 s on 16 vCPUs (Intel Xeon).", "Our DFT code, r²SCAN DFPT Γ-point phonons, permittivity and Born charges with their ground state (60 atoms, 16 k-points, further k-points of its own for the field's response): 6.0 min on 16 vCPUs (Intel Xeon).", "pydefect, finite-size charge corrections, 8 runs: 2 to 4 s each on 4 vCPUs, summing to 21 s.", "Its runs, timed or not, include those on the perfect crystal, and the semilocal search for the defect's structures."]}}